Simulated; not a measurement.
{"defect": "a regular Hf atom, as a place where a carrier may trap itself", "place": "2.8 Å into the amorphous HfO₂ from interface 3, the second interface of SiO₂ with HfO₂", "stack": "HfO₂/SiO₂ on Si(001)", "series": ["regular sites of one stack as traps, in a stack of HfO₂/SiO₂ on Si(001)"], "model": "The clean cell has 289 atoms and is 10.9 × 10.9 Å in the plane. It repeats 16 Å of Si, 6 Å of amorphous SiO₂, 10 Å of amorphous HfO₂ and 6 Å of amorphous SiO₂, with no vacuum. The cell is a periodic stack of 16 Å of Si(001), at its own r²SCAN lattice in the plane, and 10 Å of amorphous HfO₂, of about 9.5 g/cm³, with 6 Å of amorphous SiO₂ between them on each side. The channel's two faces have 24 Si–O and 4 Si–H bonds, and 2 Si–Si between their own atoms. The film has just enough oxygen to close every shell. The learned potentials NEP89 and PET-MAD melted the film and cooled it over about 160 ps, with restraints that kept the faces' chosen bonds, the layers and a small dipole, and kept it from crystallising. It was chosen from several such quenches for a clean gap and a weak field in the channel, in r²SCAN. r²SCAN made and undid 24 defects in it, to let it settle, and relaxed its atoms and its period. A real interface has many local structures, and this is only one model.", "method": "Plane-wave PAW DFT in our DFT code, with waves that fade out about a cutoff of 510 eV and end at 561, the one k-point (¼, ¼, ¼) and 0.01 eV of Gaussian smearing. The meta-GGA r²SCAN and the screened hybrid HSE06 each relaxed all the atoms, at a fixed lattice. The learned potential PET-MAD, which knows no charge, relaxed 32 starts near this site and proposed 2 forms. Rough neutral single points, and then the relaxed states' orbitals, suggested which charges could be stable with the Fermi level between about -1.6 and 2.3 eV on HSE06's scale below. No charge past ±4 was tried, nor past ±2 in a cell that differs from the clean one only by an O atom or an added H. r²SCAN relaxed the likeliest forms, and some that were built by rule, with the charge 0 or −1. In each charge that it held, it also relaxed any new form among the lowest two that another learned potential found from those forms and 32 or more distortions. That search had two rounds, whose starts and forms are counted together, repeats included. The second had more and other distortions, and handed up to twice as many forms to r²SCAN. HSE06 relaxed the lowest of them and further starts, with the charge 0 or −1. Each charge's lowest state was then solved again, in every functional, with a free spin and a search for lower electronic states. A charge counts only if it stays at the defect. Its periodic images are removed by this study's own solution of Komsa and Pasquarello's model, with a Gaussian charge and a fitted dipole between layers of calculated permittivity, lined up at the far atoms. As a check, HSE06 relaxed each state again in a cell of twice the area, without that search. A layer's band edges are calculated apart, in the same functional on a k-mesh, and lined up by the potential at its inner atoms. They are the bulk material's, and lack a thin layer's confinement, though a monolayer's are those of the lone sheet. A crystal's have r²SCAN's shift from spin–orbit coupling, which nothing else has, and a glass's lie in the tails of its bands. No energy has vibrations or temperature.", "known_errors": "Against 10 measured levels of dangling bonds at Si and SiC under SiO₂, HSE06 was 0.58 eV off on average (28% of the gap). That failed our check, as it did no better between like cases than predicting no change. On Si its +1/0 levels were on average 0.31 eV too low (28%), and its 0/−1 levels 0.13 eV too high (12%). On SiC those of a C adatom over a second-layer C, which may not be the measured centre, were 2.01 eV too high (62%). Against 46 measured levels of main-group defects in bulk crystals, placed in the middle of such stacks' channels, HSE06 gave a value for 43, and was 0.13 eV off on average (7% of the gap). That missed our marks, but beat predicting no change between like cases. Against 24 measured levels of transition metals placed likewise, HSE06 was 0.18 eV off on average (13% of the gap). That passed our check. Against 9 measured levels in insulators, which are less surely assigned, HSE06 gave a value for 7, and was 0.54 eV off on average (8% of the insulator's calculated gap), mostly too low. That missed our marks, but beat predicting no change between like cases. Against 36 measured valence offsets at insulators, HSE06 was 0.73 eV off on average (36% of their size), mostly too low. That missed our marks, but beat predicting no change between like cases. HSE06's isotropic hyperfine couplings were a median of 22% from 9 measured ones. That missed our marks, but beat predicting no change between like cases. This stack's HSE06 barrier for holes from Si into amorphous SiO₂, as a mean over its interfaces, is 0.61 eV (14%) under the median of 4 laboratories' measurements. This stack's HSE06 barrier for holes from amorphous HfO₂ into amorphous SiO₂, as a mean over its interfaces, is 0.54 eV (53%) under the median of 2 laboratories' measurements. This stack's HSE06 barrier for electrons from the valence edge of Si into amorphous SiO₂, as a mean over its interfaces, is 0.63 eV (15%) under the median of 2 laboratories' measurements. A 4×4 k-mesh moved r²SCAN's formation energies of seven defects by up to 0.03 eV (about 1%) in a stack on Si that is 12 Å wide, and a Si vacancy's by 0.18 eV (about 5%) in one of 11 Å. The search for forms had one round unless the method says two, and it can miss a lower one, above all in a glass. After one round, a harder search put some charge over 0.1 eV lower in r²SCAN in 18 of 70 random defects, by 0.55 eV on average (19% of those formation energies) and up to 1.3. After two, a third round did so in 8 of 50 others, by 0.47 eV on average (23% of those formation energies) and up to 1.0. A state with fewer than two unpaired electrons had our DFT code's light search for lower electronic states, and its standard one lowered none of 180 such states. In 139 defects, VASP's r²SCAN levels on the same structures differed by 0.02 eV on average (0.8% of the first layer's HSE06 gap).", "notes": ["The clean stack has this site as it stands, so the formation energies are only those of charging or reshaping it.", "None of the other charges that were tried gave HSE06 a deep level in that range. This cell can't show a shallow level.", "The defect may have further levels in its own layer's wider gap, since a charge whose orbital lies in the bands of Si can't be kept on it here."], "conventions": "Edges, levels and orbitals count from each functional's own valence edge of Si, where that layer comes nearest to the defect. A formation energy has the Fermi level there. Atoms keep their numbers in the clean stack. The near atoms' places count from the defect's centre, with z across the layers. Each is at its periodic image nearest that, so a bond may cross the cell's edge. An IAO charge is an atom's charge in our DFT code's intrinsic atomic orbitals.", "the_site_in_the_clean_stack_in_HSE06": {"atoms": [{"atom": "Hf204", "bonds_angstrom": ["O 1.891", "O 2.030", "O 2.032", "O 2.087", "O 2.196"], "iao_charge": 1.59}]}, "band_edges_eV": {"HSE06": {"Si": {"valence": 0.0, "conduction": 1.13}, "amorphous HfO₂": {"valence": -3.22, "conduction": 2.33}, "amorphous SiO₂": {"valence": -3.86, "conduction": 3.62}}, "HISS": {"Si": {"valence": 0.0, "conduction": 1.41}, "amorphous HfO₂": {"valence": -3.64, "conduction": 2.72}, "amorphous SiO₂": {"valence": -4.38, "conduction": 4.17}}, "TASK": {"Si": {"valence": 0.0, "conduction": 1.0}, "amorphous HfO₂": {"valence": -2.97, "conduction": 2.35}, "amorphous SiO₂": {"valence": -3.63, "conduction": 4.87}}, "r²SCAN": {"Si": {"valence": 0.0, "conduction": 0.76}, "amorphous HfO₂": {"valence": -2.71, "conduction": 1.73}, "amorphous SiO₂": {"valence": -3.27, "conduction": 3.09}}, "G₀W₀ from HSE06, in the bulk crystal, on HSE06's scale, with no like correction to the defect's levels": {"known_error": "G₀W₀'s edges aren't shown to be better than the hybrids'. It has no vertex terms or vibrations, its gap of Si is 1.41 eV, or 26% over the 1.12 measured at room temperature, and a start from r²SCAN made seven crystals' gaps 6 to 15% narrower.", "Si": {"valence": -0.55, "conduction": 0.86}}}, "lowest held charges as the Fermi level rises through the gap of Si": {"HSE06": ["0"], "HISS": ["0"], "TASK": ["0"], "r²SCAN": ["0"]}, "charge_states": [{"charge": "0", "formation_energy_eV": {"HSE06": 0.0, "HISS": 0.0, "r²SCAN": 0.0}, "in_HSE06": {"net_spin_moment_mu_B": 0, "atoms": [{"atom": "Hf204", "bonds_angstrom": {"O240": 1.891, "O219": 2.03, "O193": 2.032, "O288": 2.087, "O137": 2.196}, "iao_charge": 1.59, "iao_charge_in_the_clean_stack": 1.59}], "largest_move_of_a_host_atom_angstrom": {"within 5 Å": 0.0, "beyond": 0.01}, "included_correction_for_periodic_images_eV": 0.0, "near_atoms_angstrom": {"Hf204": [0.0, 0.0, 0.0], "O240": [1.61, -0.12, 0.99], "O219": [-1.35, 0.15, 1.51], "O193": [0.74, 0.49, -1.83], "O288": [-0.55, -1.94, -0.55], "O137": [-0.37, 2.15, 0.26], "Hf126": [-2.16, 2.03, 1.13], "Si166": [1.95, 0.07, 2.55], "O247": [2.26, -2.16, -0.85], "O227": [-2.99, 1.38, -0.52], "O192": [0.75, -0.75, 3.37], "Hf174": [1.06, 2.31, -2.64], "Hf123": [2.53, -0.76, -2.61], "O134": [1.7, 1.61, 2.94], "Hf168": [0.74, -3.42, -1.49], "O142": [0.93, -2.07, -3.06], "Hf136": [-2.39, -2.87, -0.9]}}, "change of HSE06's formation energy in a cell of twice the area, eV": 0.0}], "charges_tried_and_not_held": {"HSE06": {"−1": "an electron lay in the stack's own empty states, wholly or in part"}, "r²SCAN": {"−1": "an electron lay in the stack's own empty states, wholly or in part"}}, "run_times": ["r²SCAN relaxation in our DFT code, 3 runs (289 atoms): 156 to 1,206 s each on 16 vCPUs (AMD EPYC, AMD EPYC 9755, Intel Xeon).", "search of the defect's forms with the learned potential PET-MAD, 2 runs (289 atoms): 134 to 204 s each on 16 vCPUs (AMD EPYC).", "r²SCAN single point with a search for lower states in our DFT code, 2 runs (289 atoms): 184 to 562 s each on 32 vCPUs (AMD EPYC, Intel Xeon).", "r²SCAN rough single points on the proposed forms in our DFT code (289 atoms): 54 s on 16 vCPUs (AMD EPYC).", "relaxations with a learned potential, and not DFT, 2 runs (289 atoms): 8 to 11 s each on one shared H100.", "HSE06 relaxation in our DFT code, 3 runs (289 atoms): 481 to 2,811 s each on 32 vCPUs (AMD EPYC, AMD EPYC 9755).", "HSE06 single point with a search for lower states in our DFT code, 2 runs (289 atoms): 74 s each on one H100.", "HISS single point with a search for lower states in our DFT code (289 atoms): 96 s on one H100.", "HISS single point with a search for lower states in our DFT code (289 atoms): 100 s on one H200.", "TASK single point with a search for lower states in our DFT code (289 atoms): 20 s on one H100.", "TASK single point with a search for lower states in our DFT code (289 atoms): 215 s on 32 vCPUs (AMD EPYC).", "HSE06 relaxation in our DFT code (578 atoms): 81 s on one H200.", "HSE06 relaxation in our DFT code (578 atoms): 40 s on one H100."]}